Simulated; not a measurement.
{"formula": "ScBO3", "space_group": "R-3c", "property": "shifts of the vibrations at Γ with pressure", "method": {"name": "harmonic modes at Γ, from force constants by perturbation theory in r²SCAN, in cells with 2% less and more volume, with the shape and atoms relaxed", "program": "The DFT code, with our own scripts for the modes and their slopes", "known_error": "In our tests on 14 insulators without moments, half of 62 measured slopes, all under 10 cm⁻¹ per GPa, were met within 0.4, and nine in ten within 1.1."}, "notes": ["A Grüneisen parameter is −d ln ν/d ln V, and a slope is that times the frequency over the bulk modulus, both at zero pressure and 0 K.", "Polar modes are taken at their transverse frequencies.", "In our tests, two codes' Grüneisen parameters differed by up to 0.15 for lines above 170 cm⁻¹, and mostly by up to 0.4 for those from 90 to 150, and none under 90 was compared.", "The remaining notes are on the crystal's structure and ground state.", "The gap in r²SCAN is typically 20 to 30% too narrow, by our tests."], "values": {"highest_mode_slope_cm-1_per_GPa": 4.6, "highest_mode_gruneisen_parameter": 0.63, "least_gruneisen_parameter_of_modes_from_50_cm-1": -1.43, "modes": [{"frequency_cm-1": 188, "symmetry": "Eu", "allowed_in": "infrared", "gruneisen_parameter": -1.43, "slope_cm-1_per_GPa": -1.6, "kinetic_energy_and_motion": "O 62%, Sc 37%"}, {"frequency_cm-1": 228, "symmetry": "A2u", "allowed_in": "infrared", "gruneisen_parameter": -0.46, "slope_cm-1_per_GPa": -0.6, "kinetic_energy_and_motion": "O 61%, Sc 36%"}, {"frequency_cm-1": 246, "symmetry": "Eg", "allowed_in": "Raman", "gruneisen_parameter": 1.2, "slope_cm-1_per_GPa": 1.7, "kinetic_energy_and_motion": "O 87%; shifts BO₃ groups"}, {"frequency_cm-1": 274, "symmetry": "Eu", "allowed_in": "infrared", "gruneisen_parameter": 1.9, "slope_cm-1_per_GPa": 3.0, "kinetic_energy_and_motion": "Sc 76%, O 24%"}, {"frequency_cm-1": 314, "symmetry": "A2g", "allowed_in": "neither Raman nor infrared", "gruneisen_parameter": 0.7, "slope_cm-1_per_GPa": 1.3, "kinetic_energy_and_motion": "O 84%, B 16%; shifts BO₃ groups"}, {"frequency_cm-1": 340, "symmetry": "Eu", "allowed_in": "infrared", "gruneisen_parameter": 2.95, "slope_cm-1_per_GPa": 5.9, "kinetic_energy_and_motion": "O 53%, Sc 42%; stretches Sc–O"}, {"frequency_cm-1": 349, "symmetry": "A2u", "allowed_in": "infrared", "gruneisen_parameter": 3.28, "slope_cm-1_per_GPa": 6.7, "kinetic_energy_and_motion": "O 72%, Sc 20%; turns BO₃ groups"}, {"frequency_cm-1": 378, "symmetry": "A1u", "allowed_in": "neither Raman nor infrared", "gruneisen_parameter": 1.02, "slope_cm-1_per_GPa": 2.3, "kinetic_energy_and_motion": "Sc 99%"}, {"frequency_cm-1": 392, "symmetry": "Eg", "allowed_in": "Raman", "gruneisen_parameter": 1.85, "slope_cm-1_per_GPa": 4.3, "kinetic_energy_and_motion": "O 96%; turns BO₃ groups"}, {"frequency_cm-1": 480, "symmetry": "A2g", "allowed_in": "neither Raman nor infrared", "gruneisen_parameter": 1.55, "slope_cm-1_per_GPa": 4.4, "kinetic_energy_and_motion": "O 76%, B 24%; turns BO₃ groups"}, {"frequency_cm-1": 630, "symmetry": "Eu", "allowed_in": "infrared", "gruneisen_parameter": 0.64, "slope_cm-1_per_GPa": 2.4, "kinetic_energy_and_motion": "O 90%; bends BO₃ groups"}, {"frequency_cm-1": 635, "symmetry": "Eg", "allowed_in": "Raman", "gruneisen_parameter": 0.59, "slope_cm-1_per_GPa": 2.2, "kinetic_energy_and_motion": "O 92%; bends BO₃ groups"}, {"frequency_cm-1": 708, "symmetry": "A2u", "allowed_in": "infrared", "gruneisen_parameter": -0.22, "slope_cm-1_per_GPa": -0.9, "kinetic_energy_and_motion": "B 79%, O 21%; bends BO₃ groups"}, {"frequency_cm-1": 748, "symmetry": "A2g", "allowed_in": "neither Raman nor infrared", "gruneisen_parameter": 0.0, "slope_cm-1_per_GPa": 0.0, "kinetic_energy_and_motion": "B 60%, O 40%; bends BO₃ groups"}, {"frequency_cm-1": 935, "symmetry": "A1u", "allowed_in": "neither Raman nor infrared", "gruneisen_parameter": 0.57, "slope_cm-1_per_GPa": 3.1, "kinetic_energy_and_motion": "O 99%; stretches B–O symmetrically"}, {"frequency_cm-1": 935, "symmetry": "A1g", "allowed_in": "Raman", "gruneisen_parameter": 0.56, "slope_cm-1_per_GPa": 3.1, "kinetic_energy_and_motion": "O 100%; stretches B–O symmetrically"}, {"frequency_cm-1": 1212, "symmetry": "Eu", "allowed_in": "infrared", "gruneisen_parameter": 0.63, "slope_cm-1_per_GPa": 4.5, "kinetic_energy_and_motion": "B 75%, O 24%; stretches B–O antisymmetrically"}, {"frequency_cm-1": 1235, "symmetry": "Eg", "allowed_in": "Raman", "gruneisen_parameter": 0.63, "slope_cm-1_per_GPa": 4.6, "kinetic_energy_and_motion": "B 76%, O 24%; stretches B–O antisymmetrically"}], "bulk_modulus_GPa": 170, "percent_change_of_axes_for_1_percent_of_volume": {"a": 0.22, "c": 0.56}}, "measured": ["Measured: bulk modulus 166 GPa (synchrotron powder XRD in a diamond anvil cell at room temperature)."], "structure": {"cell": {"a": 4.763, "c": 15.302}, "sites": [["Sc", "6b", 0, 0, 0], ["B", "6a", 0, 0, 0.25], ["O", "18e", 0.2893, 0, 0.25]], "relaxed_in": "r²SCAN", "starting_structure": "a measured one from the Crystallography Open Database"}, "ground_state": {"method": "r²SCAN", "program": "dft", "energy_above_hull_meV_per_atom": 0, "magnetic_order": "none"}, "notes_on_the_results": {"notes": ["A separate calculation of its harmonic spectrum, by frozen waves, found no imaginary mode at its own wavevectors."]}, "run_times": {"this_property": ["r²SCAN relaxation in a fixed cell, 5 runs (10 atoms, 432 k-points): from 6 s (1 step) to 9 s (2 steps) on 16 vCPUs (AMD EPYC), summing to 37 s.", "r²SCAN DFPT Γ-point phonons with their ground state, 3 runs (10 atoms, 108 k-points): 8 to 13 s each on 16 vCPUs (AMD EPYC), summing to 33 s.", "Together these used 19 vCPU-minutes."]}}